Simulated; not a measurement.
{"guest": "Ag", "face": "Ru(10-10)", "about": "Ag in place of Ru, from the face inwards. That bears on whether it gathers at the face of a growing film of Ru, or is buried in it.", "method": "Plane-wave PAW DFT in VASP 6.6.1, with its usual datasets at 450 eV. rev-vdW-DF2 made the structures, from the proposals of the learned potential PET-MAD. RPBE, BEEF-vdW and r²SCAN+rVV10 are single points on those, with all lengths scaled to each one's own lattice. The face is an ideal one, in a small cell with no other defect, and energies are electronic unless they say otherwise. The slab is Ru60, 10.0 Å thick with its lowest 18 atoms held, in a cell of 0.69 nm² by 23.7 Å. Its k-mesh is 3×3 for structures and 4×4 shifted for energies, which are extrapolated from a Gaussian smearing of 0.2 eV, and have a dipole correction. The slab's runs have no spin, and each state was tested for a magnet from one start in rev-vdW-DF2. Against rev-vdW-DF2's, lengths are +0.9% in RPBE, +0.8% in BEEF-vdW, -0.3% in r²SCAN+rVV10. The guest is counted from solid Ag, and the atom that it replaces from solid Ru.", "search": "One Ru atom was replaced in each of 4 of its planes. At each site, PET-MAD relaxed 32 starts up to 1.5 Å off the site, and DFT the lowest one or two that stayed within 2.4 Å of it and left the other atoms on theirs. Any structure in which whole planes of the film had slid was set aside, even if lower, since these values are for the unfaulted film. The guest may be lower between the atoms, on top of the face, or where a neighbour has filled the site, none of which is sought here, and nor is any barrier.", "known_errors": ["Our check against measurements, mostly quoted ones, had only lone atoms in pure metals, with no halogen and only two on a lattice site. It added the interstitials' zero-point energies. For the deepest H's energy against the enthalpy of solution in the bulk, in 14 cases (H), rev-vdW-DF2 was off by a mean 0.11 eV (24% of their mean size), and by 21% in the changes between them, which met our mark. The first figure is 42% in RPBE, 52% in BEEF-vdW and 23% in r²SCAN+rVV10. For the face's state against the deepest, beside the enthalpy of segregation, in 15 cases (C, S, Si and H), rev-vdW-DF2 was off by a mean 0.29 eV (23% of their mean size), and by 56% in the changes between them, which missed our mark. The first figure is 25% in RPBE, 25% in BEEF-vdW and 30% in r²SCAN+rVV10. Those on a lattice site were off by 0.70 eV (50%) and 0.75 eV (79%), against measurements that we had marked beforehand as weak.", "In random samples, the differences between a case's states and tops moved by a mean 0.01 eV (1% of their mean size) and at most 0.10 eV, in 174 cases, with two more k-points each way in rev-vdW-DF2. Lone atoms' formation energies then moved by a mean 0.01 eV (1% of their mean size) and at most 0.14 eV, in 171 cases. The Bader charges' grid wasn't tested.", "Our DFT code, a second code with its own datasets, differed on the energies between states and tops by a mean 0.02 eV (1% of their mean size) and at most 0.14 eV, in 122 cases, and in r²SCAN+rVV10 by a mean 0.02 eV (1% of their mean size) and at most 0.15 eV, in 122 cases. It didn't repeat the formation energies.", "On lattice sites, a larger slab moved those differences in rev-vdW-DF2 by a mean 0.11 eV (13% of their mean size) and at most 0.53 eV, in 18 cases, and the formation energies by a mean 0.09 eV (5% of their mean size) and at most 0.59 eV, in 20 cases.", "Between the atoms, a larger slab moved those differences in rev-vdW-DF2 by a mean 0.08 eV (4% of their mean size) and at most 0.37 eV, in 9 cases, and the formation energies by a mean 0.05 eV (4% of their mean size) and at most 0.20 eV, in 9 cases.", "With three times the starts, on the same potential, 1 of 119 states and 1 of 15 tops were new or over 0.05 eV lower."], "sites": [{"site_under_the_outermost_atoms_Å": 0.0, "the_guest_lies": "in the site", "formation_energy_eV": {"rev-vdW-DF2": 0.01, "RPBE": 0.07, "BEEF-vdW": 0.06, "r²SCAN+rVV10": 0.07, "range": "0.06 eV, of values near zero", "signs": "too near zero to tell"}, "energy_over_that_at_4.6_Å_eV": {"rev-vdW-DF2": -1.72, "RPBE": -1.72, "BEEF-vdW": -1.76, "r²SCAN+rVV10": -1.73, "range": "0.04 eV, 2% of their mean size", "signs": "agree"}, "in_rev-vdW-DF2": {"move_off_the_site_Å": 0.37, "height_over_the_clean_face's_outermost_atoms_Å": 0.37, "nearest_neighbours_Å": {"Ru": [2.76, 2.76, 2.76, 2.76, 2.8, 2.8, 2.95, 2.95]}, "bader_charge_e": -0.11, "largest_move_of_a_film_atom_Å": 0.07, "it_and_its_neighbours_Å": "Ag 0.00 0.00 0.37; Ru 1.35 -2.15 -0.69; Ru -1.35 -2.15 -0.69; Ru -1.35 2.16 -0.69; Ru 1.35 2.16 -0.69; Ru -2.77 0.00 -0.01; Ru 2.77 0.00 -0.01; Ru -1.35 0.00 -2.25; Ru 1.35 0.00 -2.25"}}, {"site_under_the_outermost_atoms_Å": 0.7, "the_guest_lies": "in the site", "formation_energy_eV": {"rev-vdW-DF2": 0.78, "RPBE": 0.83, "BEEF-vdW": 0.83, "r²SCAN+rVV10": 0.84, "range": "0.06 eV, 7% of their mean size", "signs": "agree"}, "energy_over_that_at_4.6_Å_eV": {"rev-vdW-DF2": -0.94, "RPBE": -0.96, "BEEF-vdW": -0.98, "r²SCAN+rVV10": -0.96, "range": "0.04 eV, 4% of their mean size", "signs": "agree"}, "in_rev-vdW-DF2": {"move_off_the_site_Å": 0.32, "height_over_the_clean_face's_outermost_atoms_Å": -0.37, "nearest_neighbours_Å": {"Ru": [2.68, 2.68, 2.68, 2.68, 2.76, 2.76, 2.82, 2.82, 2.97, 2.98]}, "bader_charge_e": -0.16, "largest_move_of_a_film_atom_Å": 0.12, "it_and_its_neighbours_Å": "Ag 0.00 0.00 -0.37; Ru -1.42 2.23 0.01; Ru 1.42 2.24 0.01; Ru 1.42 -2.24 0.01; Ru -1.42 -2.24 0.01; Ru -2.74 0.00 -0.69; Ru 2.74 0.00 -0.69; Ru 0.00 -2.14 -2.21; Ru 0.00 2.14 -2.21; Ru 1.36 0.00 -3.02; Ru -1.36 0.00 -3.02"}}, {"site_under_the_outermost_atoms_Å": 3.0, "the_guest_lies": "in the site", "formation_energy_eV": {"rev-vdW-DF2": 1.89, "RPBE": 1.94, "BEEF-vdW": 1.97, "r²SCAN+rVV10": 1.98, "range": "0.09 eV, 5% of their mean size", "signs": "agree"}, "energy_over_that_at_4.6_Å_eV": {"rev-vdW-DF2": 0.16, "RPBE": 0.16, "BEEF-vdW": 0.15, "r²SCAN+rVV10": 0.17, "range": "0.02 eV, 13% of their mean size", "signs": "agree"}, "in_rev-vdW-DF2": {"move_off_the_site_Å": 0.01, "height_over_the_clean_face's_outermost_atoms_Å": -3.02, "nearest_neighbours_Å": {"Ru": [2.7, 2.7, 2.7, 2.7, 2.7, 2.7, 2.74, 2.74, 2.75, 2.75, 2.76, 2.77]}, "bader_charge_e": -0.11, "largest_move_of_a_film_atom_Å": 0.07, "it_and_its_neighbours_Å": "Ag 0.00 0.00 -3.02; Ru -1.37 -2.18 -2.21; Ru 1.37 -2.18 -2.21; Ru 1.37 2.18 -2.21; Ru -1.37 2.18 -2.21; Ru 0.00 -2.18 -4.61; Ru 0.00 2.18 -4.61; Ru -1.37 0.00 -5.39; Ru 1.37 0.00 -5.39; Ru -2.75 0.00 -2.98; Ru 2.75 0.00 -2.98; Ru 1.37 0.00 -0.61; Ru -1.37 0.00 -0.61"}}, {"site_under_the_outermost_atoms_Å": 4.6, "the_guest_lies": "in the site", "formation_energy_eV": {"rev-vdW-DF2": 1.73, "RPBE": 1.79, "BEEF-vdW": 1.82, "r²SCAN+rVV10": 1.81, "range": "0.09 eV, 5% of their mean size", "signs": "agree"}, "in_rev-vdW-DF2": {"move_off_the_site_Å": 0.0, "height_over_the_clean_face's_outermost_atoms_Å": -4.59, "nearest_neighbours_Å": {"Ru": [2.7, 2.7, 2.7, 2.7, 2.72, 2.72, 2.76, 2.76, 2.76, 2.76, 2.76, 2.76]}, "bader_charge_e": -0.14, "largest_move_of_a_film_atom_Å": 0.06, "it_and_its_neighbours_Å": "Ag 0.00 0.00 -4.59; Ru -1.37 -2.19 -5.37; Ru 1.37 -2.19 -5.37; Ru -1.37 2.19 -5.37; Ru 1.37 2.19 -5.37; Ru 0.00 2.18 -2.97; Ru 0.00 -2.18 -2.97; Ru -2.76 0.00 -4.59; Ru 2.76 0.00 -4.59; Ru 1.37 0.00 -6.98; Ru -1.37 0.00 -6.98; Ru -1.38 0.00 -2.19; Ru 1.38 0.00 -2.19"}}], "run_times": ["rev-vdW-DF2 single points on a crystal at several volumes in VASP, 2 runs (1 to 2 atoms): 347 to 370 s each on 16 vCPUs (AMD EPYC).", "RPBE single points on a crystal at several volumes in VASP, 2 runs (1 to 2 atoms): 27 to 45 s each on 16 vCPUs (AMD EPYC).", "BEEF-vdW single points on a crystal at several volumes in VASP, 2 runs (1 to 2 atoms): 384 to 414 s each on 16 vCPUs (AMD EPYC).", "r²SCAN+rVV10 single points on a crystal at several volumes in VASP, 2 runs (1 to 2 atoms): 118 to 132 s each on 16 vCPUs (AMD EPYC).", "a search with the learned potential PET-MAD, 5 runs (60 atoms): 30 to 65 s each on 16 vCPUs (AMD EPYC, Intel Xeon).", "rev-vdW-DF2 relaxation of a slab in VASP, with the learned potential PET-MAD choosing the steps, 7 runs (60 atoms): 1,206 to 2,113 s each on 16 vCPUs (AMD EPYC, Intel Xeon).", "rev-vdW-DF2 single point on a slab in VASP, with Bader's charges by critic2, 6 runs (60 atoms): 926 to 1,471 s each on 16 vCPUs (AMD EPYC, Intel Xeon).", "RPBE, BEEF-vdW and r²SCAN+rVV10 single points on a slab in VASP, 5 runs (60 atoms): 2,669 to 4,246 s each on 16 vCPUs (AMD EPYC).", "rev-vdW-DF2 test for spin in VASP, 5 runs (60 atoms): 1,790 to 3,104 s each on 16 vCPUs (AMD EPYC, Intel Xeon)."]}